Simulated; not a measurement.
{"series": "Cu through sheets with a six-atom hole (one ring)", "what_changes": "the sheet", "about": "These values are gathered from the members' own records, and the series may have further members that aren't given here. A pair of members is compared in the methods that have both. The methods disagree on it if two put it in opposite orders, each by more than any stated margin, and it's otherwise too close to tell if one is within that margin. Signs are counted likewise. A percentage is null where the mean size is within the margin. Agreement between methods doesn't show that they're right.", "quantities": [{"quantity": "the barrier for one neutral atom to pass through, from where it lands on the upper face (0 where it falls into the opening; a low one can hide a deep trap, as it leaves out the energy to get away), in eV", "methods_and_checks": ["Plane-wave PAW DFT in our DFT code, on a neutral, free-standing sheet. r²SCAN+rVV10 (in TaS₂ and NbS₂, rev-vdW-DF2) relaxed the minima and paths, which the learned potential PET-MAD-S 1.6 proposed, and the other functionals are single points at its structures. The barriers are unchecked, as we found no measured one for a metal's passage through a known opening. Against related measurements, mostly on supported sheets or bulk crystals, r²SCAN+rVV10 missed two of our marks. Taking a top under the free atom's energy plus 0.3 eV as passable, it gave 4 of 5 reported outcomes (3 of them inferred with DFT's help), but not the only one that was blocked, Au at bilayer silica. For K on graphene it gave a binding 46% (0.46 eV) stronger, and a height just over 7% lower, than those on graphite, against marks of 25% and 7%. It met our marks on 6 bond lengths in graphene's holes (1.2% off on average; 4 are EXAFS fits of N-doped carbon powders) and on adatoms' sites and magnetism (5 of 6 right, but not Co's site). The search can miss a lower path or minimum. A second one, with other random starts and twice the effort, moved 5 of 58 random cases' barriers by over 0.1 eV: one down by 0.4 eV (53%), and four up by 8 to 14%. Another learned potential led DFT to a barrier over 0.1 eV lower in 2 of 27 (by 4 to 5%), and to such a deeper minimum in 1 of 28 (by 7% of its binding). Cells about twice as large moved 10 barriers by 0.05 eV on average (1.5% of their mean, but 45% of the smallest), and their binding energies by up to 7%, though the cases that depend most on the k-mesh weren't among them. In 4 cases VASP, on the same structures, differed by up to 0.02 eV in the barrier (at most 8%) and up to 0.13 eV in the binding energy (29% of that one)."], "members": [{"member": "graphene", "note": "From above the atom relaxes as far as it does from below, so no barrier was found on the way in. What holds it back is the depth of its minimum. In r²SCAN+rVV10 the opening holds the atom 4.5 eV more tightly than the perfect sheet does, so getting away costs more than passing.", "r²SCAN+rVV10": 0.0}, {"member": "monolayer h-BN", "note": "From above the atom relaxes as far as it does from below, so no barrier was found on the way in. What holds it back is the depth of its minimum. In r²SCAN+rVV10 the opening holds the atom 3.6 eV more tightly than the perfect sheet does, so getting away costs more than passing.", "r²SCAN+rVV10": 0.0}]}, {"quantity": "the atom's binding energy in the deepest minimum that was found at the opening with the sheet's atoms in their places, from the free atom (positive where it binds), in eV", "methods_and_checks": ["Plane-wave PAW DFT in our DFT code, on a neutral, free-standing sheet. r²SCAN+rVV10 (in TaS₂ and NbS₂, rev-vdW-DF2) relaxed the minima and paths, which the learned potential PET-MAD-S 1.6 proposed, and the other functionals are single points at its structures. The barriers are unchecked, as we found no measured one for a metal's passage through a known opening. Against related measurements, mostly on supported sheets or bulk crystals, r²SCAN+rVV10 missed two of our marks. Taking a top under the free atom's energy plus 0.3 eV as passable, it gave 4 of 5 reported outcomes (3 of them inferred with DFT's help), but not the only one that was blocked, Au at bilayer silica. For K on graphene it gave a binding 46% (0.46 eV) stronger, and a height just over 7% lower, than those on graphite, against marks of 25% and 7%. It met our marks on 6 bond lengths in graphene's holes (1.2% off on average; 4 are EXAFS fits of N-doped carbon powders) and on adatoms' sites and magnetism (5 of 6 right, but not Co's site). The search can miss a lower path or minimum. A second one, with other random starts and twice the effort, moved 5 of 58 random cases' barriers by over 0.1 eV: one down by 0.4 eV (53%), and four up by 8 to 14%. Another learned potential led DFT to a barrier over 0.1 eV lower in 2 of 27 (by 4 to 5%), and to such a deeper minimum in 1 of 28 (by 7% of its binding). Cells about twice as large moved 10 barriers by 0.05 eV on average (1.5% of their mean, but 45% of the smallest), and their binding energies by up to 7%, though the cases that depend most on the k-mesh weren't among them. In 4 cases VASP, on the same structures, differed by up to 0.02 eV in the barrier (at most 8%) and up to 0.13 eV in the binding energy (29% of that one)."], "members": [{"member": "graphene", "r²SCAN+rVV10": 5.12, "HSE06+rVV10": 4.64, "rev-vdW-DF2": 5.42, "RPBE": 4.9}, {"member": "monolayer h-BN", "r²SCAN+rVV10": 4.14, "HSE06+rVV10": 3.72, "rev-vdW-DF2": 3.8, "RPBE": 3.34}], "agreement": {"margin": 0.1, "all methods": {"on_each_member's_sign": {"agree": 2, "disagree": 0}, "on_each_pair's_order": {"agree": 1, "disagree": 0}}, "HSE06+rVV10 against r²SCAN+rVV10": {"on_each_member's_sign": {"agree": 2, "disagree": 0}, "on_each_pair's_order": {"agree": 1, "disagree": 0}, "mean_difference": -0.45, "mean_absolute_difference_as_percent_of_the_mean_size": 9.7, "mean_absolute_difference_in_changes_between_members_as_percent_of_their_mean_size": 6.1}, "rev-vdW-DF2 against r²SCAN+rVV10": {"on_each_member's_sign": {"agree": 2, "disagree": 0}, "on_each_pair's_order": {"agree": 1, "disagree": 0}, "mean_difference": -0.02, "mean_absolute_difference_as_percent_of_the_mean_size": 6.9, "mean_absolute_difference_in_changes_between_members_as_percent_of_their_mean_size": 65.3}, "RPBE against r²SCAN+rVV10": {"on_each_member's_sign": {"agree": 2, "disagree": 0}, "on_each_pair's_order": {"agree": 1, "disagree": 0}, "mean_difference": -0.51, "mean_absolute_difference_as_percent_of_the_mean_size": 11.0, "mean_absolute_difference_in_changes_between_members_as_percent_of_their_mean_size": 59.2}}}]}